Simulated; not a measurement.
{"formula": "Ca2AuSb", "space_group": "Fm-3m", "property": "point defect", "of": {"defect": "Au vacancy"}, "method": {"name": "HSE06 supercell at one k-point, with the atoms held where r²SCAN+rVV10 left them after a search in PBEsol, and corrected for its size", "program": "VASP 6.6.1, with our DFT code for the band gap and the permittivities, and pydefect 0.10.1 for the correction"}, "notes": ["A shallow level's depth isn't the hybrid's own, since the model takes its mass and permittivity from the study in r²SCAN.", "The remaining notes are on the crystal's structure and ground state.", "The ground state's two gaps alone don't show whether spin–orbit coupling has inverted the bands.", "Without spin–orbit coupling, a narrow gap in r²SCAN+rVV10 of a compound of Sb, Te, Hg or Tl can be too wide as well as too narrow.", "With spin–orbit coupling a gap in r²SCAN+rVV10 is usually too narrow, unless the bands are inverted, so it needn't be nearer the real one than the gap without."], "values": {"host_band_gap_eV": 0.36, "stable_charges": [1, 0], "transition_levels": [{"charges": "+1/0", "above_valence_band_eV": 0.36, "below_conduction_band_eV": 0.0, "kind": "shallow donor"}]}, "structure": {"cell": {"a": 7.446}, "sites": [["Ca", "8c", 0.25, 0.25, 0.25], ["Au", "4a", 0, 0, 0], ["Sb", "4b", 0.5, 0.5, 0.5]], "relaxed_in": "r²SCAN+rVV10", "starting_structure": "a calculated one from the Open Quantum Materials Database"}, "ground_state": {"method": "r²SCAN+rVV10", "program": "our DFT code", "energy_above_hull_meV_per_atom": 43, "magnetic_order": "none"}, "notes_on_the_results": {"notes": ["Charges from +3 to −1 were calculated, in a supercell of 48 atoms whose images lie 10.5 Å apart. There, at one mean-value k-point, away from Γ, VASP relaxed ten defect structures with PBEsol, and then, with r²SCAN+rVV10, the best at each charge that the defect held. A relaxation stops, often at its first step in the second functional, once it is predicted to gain under 4 meV more in the first or 8 meV in the second, and that gain is counted. One that runs out of steps may have up to 50 meV left. The size correction (after Kumagai and Oba) uses a static permittivity of 47. Across a direct gap of only 0.50 eV that permittivity may be too large, and so the correction too small.", "VASP then ran HSE06 on two of the defect's structures and on the perfect cell, with the atoms held. Those are the states that were stable in r²SCAN or might become so, and the hybrid hasn't tested any other charge. The valence-band top is the perfect cell's highest level, moved by r²SCAN's step from its k-point to the true top, and the gap of 0.4 eV is HSE06's by our DFT code. These values leave out spin–orbit coupling, which narrows the ground state's gap by 0.38 eV.", "As the Fermi level rises through the gap, the defect's charge goes from +1 to 0. (+1/0) is shallow: no deeper state of its electron was found, and a hydrogen-like model with a calculated band mass of 0.38 free-electron masses binds it by under 0.01 eV. No negative state was found to be stable in the gap.", "Counting from the valence-band top, the study from r²SCAN+rVV10's energies, in the same gap, has (+1/0) shallow, under 0.01 eV from the conduction-band bottom by a hydrogen-like model.", "At a charge of +1, its 8 nearest Ca (at first 3.22 Å away) move about 0.1 Å outwards, and its 6 nearest Sb (at first 3.72 Å away) move about 0.1 Å inwards.", "The remaining notes are on the crystal's structure and ground state.", "Another structure of this formula, one from our own calculations in space group P2_1/m, lies 42 meV per atom below the crystal."], "on_the_method": {"known_error": "This sort of defect wasn't checked systematically, but donors' levels deeper than 0.1 eV were 0.3 eV from measured ones on average, and anion vacancies' 0.5 eV."}}, "run_times": {"this_property": ["Our DFT code, r²SCAN single point, 2 runs (4 atoms): 5 s (5×5×5 k-mesh) and 6 s (7×7×7 k-mesh) on 4 vCPUs (AMD EPYC).", "Our DFT code, r²SCAN single point with band energies, 4 runs (4 atoms, 6×6×6 k-mesh): from 6 s (bands at 18 k-points) to 7 s (bands at 21 k-points) on 4 vCPUs (AMD EPYC), summing to 26 s.", "Our DFT code, HSE06 single point with band energies (4 atoms, 5×5×5 k-mesh, bands at 3 k-points): 13 s on 16 vCPUs (AMD EPYC).", "Our DFT code, r²SCAN single point with band energies (4 atoms, 6×6×6 k-mesh, bands at 4 k-points): 6 s on 4 vCPUs (Intel Xeon).", "Our DFT code, r²SCAN DFPT Γ-point phonons, permittivity and Born charges with their ground state (4 atoms, 7×7×7 k-mesh, 11×11×11 k-mesh for the density and further k-points of its own for the field's response): 2.2 min on 4 vCPUs (Intel Xeon).", "pydefect, finite-size charge corrections, 10 runs: 2 to 3 s each on 4 vCPUs, summing to 23 s.", "Its runs, timed or not, include those on the perfect crystal, and the semilocal search for the defect's structures."]}}